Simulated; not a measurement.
{"formula": "Tb3SbO7", "space_group": "Cmcm", "property": "effective masses", "method": {"name": "r²SCAN without spin–orbit coupling or phonons, as the bare bands' conductivity masses, averaged over each edge's carriers at 300 K", "program": "Our DFT code and BoltzTraP2 26.3.1", "known_error": "We have no test with 4f electrons in the core, and in our tests against HSE06 with spin–orbit coupling, r²SCAN's mean masses were 8% off for the electrons of 12 semiconductors and 13% off for the holes of nine, which were mostly too light."}, "notes": ["A carrier's mass is the harmonic mean over directions.", "The distance to the next band is the least at one k-point, among the states within 0.1 eV of the edge.", "Real 4f levels, which are left out, can lie within the gap, and then take the place of a band edge.", "Coordinates of k are in the reciprocal axes of the conventional cell.", "The remaining notes are on the crystal's structure and ground state.", "Tb is calculated as trivalent, with its 4f electrons held in the core, so their moment and levels are left out. Its PAW file is pslibrary's, regenerated with an added f projector that was set by agreement with VASP.", "Tb's filled 4f level can really lie above the anions' bands, and narrow the gap greatly.", "The gap in r²SCAN is usually too narrow, unless a real 4f level lies inside it.", "The ground state's values with spin–orbit coupling are our DFT code's without it, plus the changes that VASP finds in r²SCAN, since our DFT code can't add it with our PAW files that hold 4f electrons in the core."], "caution": "The crystal's structure or ground state is in some doubt; see the notes after the results.", "values": {"electron_mass_mₑ": 0.55, "electron_masses_by_direction_mₑ": {"along a": 0.53, "along c": 0.56, "along b": 0.57}, "electron_density_of_states_mass_mₑ": 0.54, "effective_density_of_conduction_states_at_300_K_per_cm3": 9.9e+18, "conduction_bottom_at": "Γ", "distance_to_the_next_conduction_band_eV": 1.46, "hole_mass_mₑ": 1.6, "hole_masses_by_direction_mₑ": {"along a": 0.77, "along b": 3.0, "along c": 3.5}, "hole_density_of_states_mass_mₑ": 1.9, "effective_density_of_valence_states_at_300_K_per_cm3": 6.6e+19, "valence_top_at": "zone-boundary point k = (0, 1, 0)", "distance_to_the_next_valence_band_eV": 0.09}, "structure": {"cell": {"a": 7.447, "b": 10.536, "c": 7.49}, "sites": [["Tb", "4a", 0, 0, 0], ["Tb", "8g", 0.2338, 0.2663, 0.25], ["Sb", "4b", 0, 0.5, 0], ["O", "4c", 0, 0.1365, 0.25], ["O", "4c", 0, 0.4324, 0.25], ["O", "4c", 0, 0.8701, 0.25], ["O", "16h", 0.1955, 0.3759, 0.5299]], "relaxed_in": "r²SCAN", "starting_structure": "a calculated one from the Materials Project"}, "ground_state": {"method": "r²SCAN", "program": "our DFT code", "energy_above_hull_meV_per_atom": 0, "magnetic_order_without_4f_moments": "none"}, "notes_on_the_results": {"notes": ["The remaining notes are on the crystal's structure and ground state.", "Learned potentials relaxed some other structures of this formula and put them higher, and DFT didn't calculate them, so one may still be lower."]}, "run_times": {"this_property": ["Our DFT code, r²SCAN single point with band energies, 5 runs (22 atoms, 36 k-points): from 10 s (bands at 42 k-points) to 21 s (bands at 320 k-points) on 16 vCPUs (AMD EPYC), summing to 88 s.", "BoltzTraP2, band interpolation and Boltzmann transport (22 atoms, 5 bands, 445 irreducible k-points): 5 s on 4 vCPUs (AMD EPYC).", "Together these used 24 vCPU-minutes."]}}